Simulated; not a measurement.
{"series": "A molecule parts over two of the surface's atoms (the etchant: HX; the proton's relay: none; the surface: TiN(111), with a full layer of NH in the places of the next N; the earlier steps: 1 × HX on one N; the atoms to which its halves are drawn: Ti and NH₂)", "what_changes": "the halogen X", "about": "These values are gathered from the members' own records, and the series may have further members that aren't given here. A pair of members is compared in the methods that have both. The methods disagree on it if two put it in opposite orders, each by more than any stated margin, and it's otherwise too close to tell if one is within that margin. Signs are counted likewise. A percentage is null where the mean size is within the margin. Agreement between methods doesn't show that they're right.", "quantities": [{"quantity": "the barrier from the lowest earlier minimum on the surface to the saddle, in eV", "methods_and_checks": ["Plane-wave PAW DFT on slabs in the DFT code, with no zero-point terms. A learned potential proposed the structures, r²SCAN+rVV10 converged them, and any other method is a single point on those. This sort of step hasn't been checked against measurements. Where 17 saddles from the same search were set against experiments, mostly for small molecules on silicon and metals, r²SCAN+rVV10's energy from the gas was off by 0.38 eV on average (70% of their mean size), and too low in 16. In a related check of 14 measured bonds of H, O, Cl and I atoms to metals, r²SCAN+rVV10 overbound by a mean 12% (28% in the four with a halogen), where RPBE erred by 5%. RPBE has no dispersion term, so can put a state that dispersion binds, as it does a large adsorbed molecule, far too high. The methods' agreement is therefore also counted without it."], "agreement": {"margin": 0.03, "all methods but RPBE": {"on_each_pair's_order": {"agree": 2, "disagree": 0, "too_close_to_tell": 1}}, "all methods": {"on_each_pair's_order": {"agree": 1, "disagree": 0, "too_close_to_tell": 2}}, "rev-vdW-DF2 against r²SCAN+rVV10": {"on_each_pair's_order": {"agree": 2, "disagree": 0, "too_close_to_tell": 1}, "mean_difference": 0.0233, "mean_absolute_difference_as_percent_of_the_mean_size": 8.6}, "RPBE against r²SCAN+rVV10": {"on_each_pair's_order": {"agree": 1, "disagree": 0, "too_close_to_tell": 2}, "mean_difference": 0.0733, "mean_absolute_difference_as_percent_of_the_mean_size": 27.2}}}, {"quantity": "the largest rise on the whole way from the reactants to the products, any desorption included, in eV", "methods_and_checks": ["Plane-wave PAW DFT on slabs in the DFT code, with no zero-point terms. A learned potential proposed the structures, r²SCAN+rVV10 converged them, and any other method is a single point on those. This sort of step hasn't been checked against measurements. Where 17 saddles from the same search were set against experiments, mostly for small molecules on silicon and metals, r²SCAN+rVV10's energy from the gas was off by 0.38 eV on average (70% of their mean size), and too low in 16. In a related check of 14 measured bonds of H, O, Cl and I atoms to metals, r²SCAN+rVV10 overbound by a mean 12% (28% in the four with a halogen), where RPBE erred by 5%. RPBE has no dispersion term, so can put a state that dispersion binds, as it does a large adsorbed molecule, far too high. The methods' agreement is therefore also counted without it."], "agreement": {"margin": 0.03, "all methods but RPBE": {"on_each_pair's_order": {"agree": 3, "disagree": 0}}, "all methods": {"on_each_pair's_order": {"agree": 0, "disagree": 1, "too_close_to_tell": 2}}, "rev-vdW-DF2 against r²SCAN+rVV10": {"on_each_pair's_order": {"agree": 3, "disagree": 0}, "mean_difference": -0.0633, "mean_absolute_difference_as_percent_of_the_mean_size": 8.9}, "RPBE against r²SCAN+rVV10": {"on_each_pair's_order": {"agree": 0, "disagree": 1, "too_close_to_tell": 2}, "mean_difference": -0.517, "mean_absolute_difference_as_percent_of_the_mean_size": 62.4}}}, {"quantity": "the saddle's energy from the gas, in eV", "methods_and_checks": ["Plane-wave PAW DFT on slabs in the DFT code, with no zero-point terms. A learned potential proposed the structures, r²SCAN+rVV10 converged them, and any other method is a single point on those. This sort of step hasn't been checked against measurements. Where 17 saddles from the same search were set against experiments, mostly for small molecules on silicon and metals, r²SCAN+rVV10's energy from the gas was off by 0.38 eV on average (70% of their mean size), and too low in 16. In a related check of 14 measured bonds of H, O, Cl and I atoms to metals, r²SCAN+rVV10 overbound by a mean 12% (28% in the four with a halogen), where RPBE erred by 5%. RPBE has no dispersion term, so can put a state that dispersion binds, as it does a large adsorbed molecule, far too high. The methods' agreement is therefore also counted without it."], "agreement": {"margin": 0.03, "all methods but RPBE": {"on_each_pair's_order": {"agree": 2, "disagree": 0, "too_close_to_tell": 1}}, "all methods": {"on_each_pair's_order": {"agree": 1, "disagree": 0, "too_close_to_tell": 2}}, "rev-vdW-DF2 against r²SCAN+rVV10": {"on_each_pair's_order": {"agree": 2, "disagree": 0, "too_close_to_tell": 1}, "mean_difference": 0.0533, "mean_absolute_difference_as_percent_of_the_mean_size": 21.9}, "RPBE against r²SCAN+rVV10": {"on_each_pair's_order": {"agree": 2, "disagree": 0, "too_close_to_tell": 1}, "mean_difference": 0.413, "mean_absolute_difference_as_percent_of_the_mean_size": 169.9}}}, {"quantity": "the adsorption energy, in eV", "methods_and_checks": ["Plane-wave PAW DFT on slabs in the DFT code, with no zero-point terms. A learned potential proposed the structures, r²SCAN+rVV10 converged them, and any other method is a single point on those. This sort of step hasn't been checked against measurements. Where 17 saddles from the same search were set against experiments, mostly for small molecules on silicon and metals, r²SCAN+rVV10's energy from the gas was off by 0.38 eV on average (70% of their mean size), and too low in 16. In a related check of 14 measured bonds of H, O, Cl and I atoms to metals, r²SCAN+rVV10 overbound by a mean 12% (28% in the four with a halogen), where RPBE erred by 5%. RPBE has no dispersion term, so can put a state that dispersion binds, as it does a large adsorbed molecule, far too high. The methods' agreement is therefore also counted without it."]}, {"quantity": "the reaction energy, in eV"}]}